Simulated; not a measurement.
{"formula": "CdO", "space_group": "Fm-3m", "property": "the optical frequencies, with the atoms that move in each", "method": {"name": "lattice dynamics at Γ, starting from the crystal as relaxed in BLYP", "program": "our DFT code", "run_in": "BLYP", "as_run": ["Our DFT code calculated the vibrations at Γ by perturbation theory in BLYP, for the relaxed crystal."], "in_general": "The harmonic frequencies at the zone centre of the primitive cell are calculated in the ground state's own method and magnetic order, for a metal or an insulator. They leave out the longitudinal shift, anharmonicity and the rest of the zone, so they can't show that a crystal is stable. Against 15 or more crystals' measurements, r²SCAN's and HSE06's highest frequency was typically 2 or 3% off, more if soft. Our DFT code gives the force constants, or VASP the forces on displaced atoms, from which our own scripts take them. The scripts impose the crystal's symmetry and the acoustic sum rule, and find the modes."}, "notes": ["Our DFT code calculated the vibrations at Γ by perturbation theory in BLYP, for the relaxed crystal."], "structure": {"cell": {"a": 4.833}, "sites": [["Cd", "4a", 0, 0, 0], ["O", "4b", 0.5, 0.5, 0.5]], "relaxed_in": "BLYP", "starting_structure": "a measured one from the Crystallography Open Database"}, "values": {"lowest_optical_vibration_at_Γ_in_cm⁻¹": 204, "highest_vibration_at_Γ_without_the_longitudinal_shift_in_cm⁻¹": 204}, "notes_on_the_results": {"notes": ["Optical vibrations at Γ in cm⁻¹: 204 (×3). Its kinetic energy is 88% O and 12% Cd.", "Each element's frequency in cm⁻¹, if one of its atoms moved in every primitive cell, all in step, with the other atoms held, as a root mean square over sites and directions: Cd 72 and O 191. That leaves out the forces between an atom and its own copies, the nearest 3.4 Å away, so an atom that moved alone could be far faster. The root mean square of all the frequencies at Γ, with the three acoustic ones as zero, is 145 cm⁻¹."]}, "run_times": {"this_calculation": ["Our DFT code, BLYP DFPT Γ-point phonons with their ground state (2 atoms, 19×19×19 k-mesh): 50 s on 4 vCPUs (Intel Xeon)."]}}